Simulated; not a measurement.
{"formula": "Ni2MnIn", "space_group": "Fm-3m", "property": "relaxed structure and ground state", "method": {"name": "B3LYP", "program": "dft", "in_general": "The crystal is relaxed with density functional theory in a plane-wave PAW code, using B3LYP, a hybrid functional that was fitted to molecules, with a fifth of exact exchange, with spin. DFT starts from a learned potential's guess (PET-MAD or PET-OMat) where that lies near the starting structure, and from the starting structure too where the guess goes far. A few collinear magnetic orders are tried wherever a moment survives, and the relaxation keeps the starting symmetry unless such an order lowers it. All this is at 0 K, for perfectly ordered crystals, without zero-point energy, spin–orbit coupling, a Hubbard U or long-range dispersion forces. Here r²SCAN relaxes each crystal first and searches its magnetic orders. B3LYP then relaxes it again on a coarser k-mesh, and its energy is corrected to the usual mesh by the change that r²SCAN shows between the two. In HSE06, where we tested it, that leaves an error of about 2 meV per atom in an insulator, and up to 20 in a metal. Where both functionals give a crystal no moments and a gap of over 0.15 eV, and r²SCAN shows that the coarser mesh displaces its structure, that is corrected in the same way.", "caveats": ["Elemental Ni's magnetic order and energy are in doubt, since its d orbitals have several states. In our tests in HSE06, a ferromagnet of lower symmetry lay 0.05 eV per atom below the cubic one that was compared.", "In a magnetic alloy or element, B3LYP has several states of the d orbitals, and one of lower symmetry may lie below this one. In our tests in HSE06 one did in four of eight such metals, by 0.04 to 0.21 eV per atom. Opposed spins can themselves lower the symmetry and reach such a state, so the difference between the two orders may be off by as much."]}, "notes": ["In a magnetic alloy or element, B3LYP has several states of the d orbitals, and one of lower symmetry may lie below this one. In our tests in HSE06 one did in four of eight such metals, by 0.04 to 0.21 eV per atom. Opposed spins can themselves lower the symmetry and reach such a state, so the difference between the two orders may be off by as much.", "B3LYP began from r²SCAN's result, and ran on a coarser k-mesh. Its energy is corrected to the usual mesh by the change that r²SCAN shows between the two, which in a metal leaves it uncertain by 5 to 20 meV per atom.", "Elemental Ni's magnetic order and energy are in doubt, since its d orbitals have several states. In our tests in HSE06, a ferromagnet of lower symmetry lay 0.05 eV per atom below the cubic one that was compared."], "values": {"volume_Å3_per_atom": 14.54, "density_g_per_cm3": 8.2, "formation_energy_eV_per_atom": -0.243, "band_gap_eV": 0.0, "magnetic_order": "ferromagnetic", "net_spin_moment_μB_per_formula_unit": 5.13, "largest_atomic_spin_moment_μB": 4.11}, "structure": {"cell": {"a": 6.15}, "sites": [["Ni", "8c", 0.25, 0.25, 0.25], ["Mn", "4a", 0, 0, 0], ["In", "4b", 0.5, 0.5, 0.5]], "relaxed_in": "B3LYP", "starting_structure": "a measured one from the Crystallography Open Database", "before_relaxation": {"space_group": "Fm-3m", "cell": {"a": 6.075}, "sites": [["Ni", "8c", 0.25, 0.25, 0.25], ["Mn", "4a", 0, 0, 0], ["In", "4b", 0.5, 0.5, 0.5]]}}, "measured": ["Measured at an unlisted temperature: a = 6.075 Å (Buschow et al., Journal of Magnetism and Magnetic Materials 38, 1, 1983; COD 1537968). The relaxed volume is 3.8% larger."], "notes_on_the_results": {"notes": ["Relaxed Ni₂MnIn: space group Fm-3m, 4 atoms in the primitive cell, 14.54 Å³ per atom, 8.20 g/cm³", "Neighbours: Ni has 4 Mn at 2.66 Å, 4 In at 2.66 Å and 6 Ni at 3.08 Å. Mn has 8 Ni at 2.66 Å and 6 In at 3.08 Å. In has 8 Ni at 2.66 Å and 6 Mn at 3.08 Å.", "Formation energy: −0.243 eV per atom, from ferromagnetic fcc Ni (space group Fm-3m), antiferromagnetic δ-Mn (space group Im-3m, not its usual form) and tetragonal In (space group I4/mmm).", "Magnetism: ferromagnetic, with a net moment of 5.13 μB per formula unit (μ₀M = 1.029 T). The moments within atomic spheres, whose radii are about 0.4 of each atom's shortest bond and so grow with it, are Ni 0.56, Mn 4.11, In −0.04 μB. r²SCAN searched the magnetic orders from six collinear starts, and its best with opposed spins was then relaxed in B3LYP too. In B3LYP that lies 23 meV per Ni or Mn atom above parallel spins, give or take 27 on these k-meshes, which is too little to rank them. In r²SCAN itself, the best order with opposed spins lies 31 meV per Ni or Mn atom above parallel spins.", "r²SCAN had relaxed the crystal to 13.68 Å³ per atom.", "Band gap (B3LYP): none, so it is a metal."]}, "run_times": {"this_calculation": ["r²SCAN single point, 10 runs (spin-polarised): from 5 s (4 atoms, 6×6×6 k-mesh) to 23 s (16 atoms, 128 k-points, light settings) on 4 vCPUs, summing to 2.0 min.", "r²SCAN single point (8 atoms, 864 k-points, spin-polarised): 7 s on 16 vCPUs (AMD EPYC).", "r²SCAN relaxation (4 atoms, 9×9×9 k-mesh, spin-polarised, 4 steps): 8 s on 4 vCPUs (AMD EPYC).", "r²SCAN relaxation, 2 runs (spin-polarised): 6 s (8 atoms, 392 k-points, 5 steps) and 11 s (4 atoms, 16×16×16 k-mesh, 4 steps) on 16 vCPUs.", "r²SCAN single point (4 atoms, 8×8×8 k-mesh, spin-polarised, light settings): 11 s on 4 vCPUs (AMD EPYC).", "B3LYP single point, 4 runs (spin-polarised): from 2.7 min (4 atoms, 8×8×8 k-mesh) to 7.8 min (8 atoms, 256 k-points) on 16 vCPUs, summing to 18 min.", "B3LYP relaxation, 2 runs (spin-polarised): 5.2 min (4 atoms, 8×8×8 k-mesh, 4 steps) and 12 min (8 atoms, 256 k-points, 6 steps) on 16 vCPUs (AMD EPYC).", "Together these used 9.5 vCPU-hours."]}}